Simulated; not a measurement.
{"reaction": "[Be(OEt)2]2 → 2 Be(OEt)2", "what": "Splitting the dimer of diethoxoberyllium, in the gas", "ligands": {"OEt": "ethoxo"}, "about": "Each species is calculated as one uncharged molecule in vacuum, in its lowest form found, whatever its form in a real solid, liquid or vapour. Molecules are chosen to fill series, and some have never been made.", "series": ["Splitting the dimer of M(OEt)2, in the gas", "Splitting the dimer of BeZ2, in the gas"], "method": {"program": "The DFT code, in Gaussian basis sets, with all electrons and scalar relativity (X2C).", "structures": "Shapes, conformers and spins were searched with the learned potential OrbMol-v2. The lowest few of each spin were then relaxed in PBE0-D3(BJ), which also gave the harmonic vibrations. That used x2c-TZVPPall on C and H, and the energies' basis on other atoms.", "energies": "Single points on those structures, each with a search for lower electronic states, in x2c-TZVPPall (quadruple zeta from K on) with added diffuse functions, and with no counterpoise correction. Open shells are unrestricted, and so is a singlet where that lowers it. Each species has the spin that is lowest in ωB97M-V, which is the main method. ωB97M(2) is a double hybrid.", "CCSD(T)": "On restricted Hartree–Fock orbitals, in x2c-TZVPPall, plus MP2's change on going to x2c-QZVPPall with added diffuse functions. Hf to Hg instead have cc-pwCVTZ-PP and cc-pwCVQZ-PP, with core potentials. The valence is correlated, with any shells just under it, and the rest is frozen. It isn't extrapolated to a complete basis.", "thermal_terms": "An ideal gas at 1 bar, of rigid rotors with PBE0-D3(BJ)'s unscaled harmonic vibrations. The entropy of modes under about 100 cm⁻¹ is damped by Grimme's formula. Only one conformer counts, so entropies and free energies of floppy molecules are rough. All the methods share these terms, and the spin–orbit shift.", "charges_and_bond_orders": "Intrinsic charges and spin populations come from the DFT code's own form of intrinsic atomic orbitals, and bond orders are Wiberg–Mayer indices in similar orbitals.", "spin_orbit_coupling": "Only degenerate radicals' first-order lowering is counted, from their PBE0 orbitals, or for a free atom from the DFT code's built-in PBE atom."}, "check_against_measurements": "This reaction counts as unchecked, as the check had too few cases like it. On 20 measured enthalpies of splitting dimers (halides of Li, Na, K, Al, Ga, In, Sn and Fe, and Al2Me6), ωB97M-V is off by a mean of 5 kJ/mol (3.1%), and passes the marks that were set beforehand.", "check_of_the_search": "Of 139 random reactions that were searched again, with 2.5 times the effort and other random starts, 0 of 263 species and 2 of 32 saddles came out over 4 kJ/mol lower. The largest fall in a barrier was 41 kJ/mol (13%). The reaction enthalpies moved by a mean of 0.1 kJ/mol (0.04%). That leaves out 1 whose repeat hadn't ended.", "products_less_reactants": {"enthalpy_at_298_K_kJ_per_mol": {"ωB97M-V": 235.7, "PBE0-D3(BJ)": 239.6, "r²SCAN-D4": 238.7, "ωB97M(2)": 237.7, "CCSD(T)": 244.3}, "agreement": "The 5 values agree on its sign. They span 9 kJ/mol, or 4% of ωB97M-V's.", "its_parts_kJ_per_mol": {"ωB97M-V electronic energy": 244.0, "spin–orbit shift": 0.0, "PBE0-D3(BJ) zero-point energy": -11.5, "heating to 298 K": 3.2}, "PBE0-D3(BJ)_entropy_at_298_K_J_per_mol_K": 224, "ωB97M-V_Gibbs_energy_at_1_bar_kJ_per_mol": {"298 K": 169, "500 K": 123, "700 K": 79}, "D3(BJ)_dispersion's_part_of_PBE0's_value_kJ_per_mol": 23.3}, "ceilings_on_the_rate": {"method": "A rough ceiling, as no path was searched: the equilibrium constant, times the rate at which the two products would rejoin if every collision of hard spheres 5 Å across did so, and at most kT/h. A barrier to rejoining, a change of spin or the need to line up makes the real rate lower, perhaps by powers of ten. It's the forward rate alone, in the high-pressure limit, so a small molecule at a reactor's pressure can be far slower, and a surface far faster. The rates aren't checked against measurements, and an error of 10 kJ/mol changes one 8-fold at 300 °C. The methods share their entropies, whose error can be tenfold too, and isn't in the spread.", "200 °C": {"log10_of_the_rate_per_s": {"ωB97M-V": -4.9, "PBE0-D3(BJ)": -5.3, "r²SCAN-D4": -5.2, "ωB97M(2)": -5.1, "CCSD(T)": -5.8}, "spread_across_methods_in_powers_of_ten": 0.9, "in_ωB97M-V": {"set_by": "the products' parting", "ΔH_kJ_per_mol": 234, "log10_of_the_prefactor_of_exp(−ΔH/RT)_per_s": 21.0}}, "300 °C": {"log10_of_the_rate_per_s": {"ωB97M-V": -0.4, "PBE0-D3(BJ)": -0.7, "r²SCAN-D4": -0.6, "ωB97M(2)": -0.5, "CCSD(T)": -1.1}, "spread_across_methods_in_powers_of_ten": 0.8, "in_ωB97M-V": {"set_by": "the products' parting", "ΔH_kJ_per_mol": 233, "log10_of_the_prefactor_of_exp(−ΔH/RT)_per_s": 20.9}}, "400 °C": {"log10_of_the_rate_per_s": {"ωB97M-V": 2.8, "PBE0-D3(BJ)": 2.5, "r²SCAN-D4": 2.5, "ωB97M(2)": 2.6, "CCSD(T)": 2.1}, "spread_across_methods_in_powers_of_ten": 0.7, "in_ωB97M-V": {"set_by": "the products' parting", "ΔH_kJ_per_mol": 232, "log10_of_the_prefactor_of_exp(−ΔH/RT)_per_s": 20.8}}}, "species": [{"species": "[Be(OEt)2]2", "name": "diethoxoberyllium dimer", "formula": "C8H20Be2O4", "spin": "singlet", "starts_relaxed": {"by the learned potential": 88, "by DFT, until clearly higher": 2}, "in_PBE0-D3(BJ)": {"bonds_to_the_centre": [{"ligand": "OEt", "count": 2, "binds": "bridging", "distances_Å": {"Be–O": [1.573, 1.578]}, "sum_of_those_bonds'_orders": 0.49, "ligand's_intrinsic_charge_e": -0.79}, {"ligand": "OEt", "count": 2, "distances_Å": {"Be–O": 1.451}, "bond_order": 0.41, "relaxed_force_constant_N_per_m": 416, "ligand's_intrinsic_charge_e": -0.83}], "angles_degrees": {"O–Be–O": [91, 131, 138]}, "distance_between_the_centres_Å": 2.201, "bond_order_between_the_centres": 0.0, "centre's_charge_e": {"intrinsic": 1.62, "Bader": 1.73}, "dipole_moment_D": 0.32, "highest_filled_level_eV": -7.3, "orbital_gap_eV": 7.04, "zero_point_energy_kJ_per_mol": 762.0, "entropy_at_298_K_J_per_mol_K": 584, "strongest_harmonic_infrared_bands_[cm⁻¹,km/mol]": [[968, 127], [1172, 636], [1276, 1001], [1320, 212], [2968, 162]], "atoms_Å": "Be 0.000 0.000 0.000; C 2.777 0.631 -1.640; C 2.498 -0.661 -0.910; O 1.499 -0.489 0.071; H 3.141 1.396 -0.951; H 1.868 0.998 -2.119; H 3.536 0.475 -2.410; H 2.163 -1.429 -1.612; H 3.400 -1.034 -0.418; C -2.167 2.291 -0.772; C -2.128 0.831 -1.178; O -0.837 0.310 -1.144; H -1.516 2.882 -1.420; H -3.181 2.694 -0.841; H -1.821 2.418 0.257; H -2.807 0.255 -0.531; H -2.520 0.729 -2.198; Be 1.420 -0.379 1.639; C -0.577 1.613 3.318; C -1.050 0.406 2.543; O -0.105 0.023 1.568; H -0.443 2.470 2.656; H 0.375 1.399 3.807; H -1.308 1.882 4.083; H -1.213 -0.439 3.218; H -1.997 0.614 2.039; C 4.529 0.317 2.361; C 3.663 -0.844 2.809; O 2.306 -0.532 2.778; H 4.340 1.193 2.985; H 5.590 0.066 2.429; H 4.311 0.588 1.325; H 3.883 -1.724 2.185; H 3.935 -1.122 3.835"}}, {"species": "Be(OEt)2", "name": "diethoxoberyllium", "formula": "C4H10BeO2", "spin": "singlet", "starts_relaxed": {"by the learned potential": 32, "by DFT, until clearly higher": 3}, "in_PBE0-D3(BJ)": {"bonds_to_the_centre": [{"ligand": "OEt", "count": 2, "distances_Å": {"Be–O": 1.413}, "bond_order": 0.44, "relaxed_force_constant_N_per_m": 408, "ligand's_intrinsic_charge_e": -0.83}], "angles_degrees": {"O–Be–O": [176]}, "centre's_charge_e": {"intrinsic": 1.66, "Bader": 1.72}, "dipole_moment_D": 1.31, "highest_filled_level_eV": -7.69, "orbital_gap_eV": 7.41, "zero_point_energy_kJ_per_mol": 375.2, "entropy_at_298_K_J_per_mol_K": 404, "strongest_harmonic_infrared_bands_[cm⁻¹,km/mol]": [[337, 113], [1382, 111], [1595, 858], [3012, 161], [3118, 142]], "atoms_Å": "Be 0.000 0.000 0.000; C 0.171 -2.011 2.417; C -1.029 -1.120 2.178; O -0.879 -0.300 1.065; H 0.342 -2.667 1.560; H 1.071 -1.412 2.578; H 0.021 -2.639 3.298; H -1.927 -1.735 2.048; H -1.204 -0.491 3.059; C 2.585 1.758 -0.370; C 1.915 1.038 -1.520; O 0.800 0.308 -1.123; H 3.456 2.319 -0.716; H 2.921 1.046 0.388; H 1.894 2.462 0.101; H 2.630 0.359 -1.999; H 1.610 1.764 -2.284"}}], "notes_on_the_results": {"remarks": ["The dimer is bridged by 2 OEt."]}, "run_times": ["search over shapes, conformers and spins, with the learned potential OrbMol-v2, 2 runs (17 to 34 atoms): 112 to 712 s each on 4 vCPUs (AMD EPYC).", "PBE0-D3(BJ) relaxations and vibrations, in the DFT code (34 atoms): 494 s on 16 vCPUs (AMD EPYC).", "single points in four functionals, with PBE0's charges and bond orders, in the DFT code (34 atoms): 112 s on 16 vCPUs (AMD EPYC).", "PBE0-D3(BJ) relaxations and vibrations, in the DFT code (17 atoms): 94 s on 8 vCPUs (AMD EPYC).", "single points in four functionals, with PBE0's charges and bond orders, in the DFT code (17 atoms): 70 s on 8 vCPUs (AMD EPYC).", "CCSD(T) in a triple-zeta basis, and MP2 in a quadruple-zeta one, in the DFT code (34 atoms): 56 s on one H200.", "CCSD(T) in a triple-zeta basis, and MP2 in a quadruple-zeta one, in the DFT code (17 atoms): 117 s on 16 vCPUs (AMD EPYC)."]}